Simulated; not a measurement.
{"formula": "Y2Ni3AlGe4", "space_group": "P-4m2", "property": "optical response and colour of a metal", "method": {"name": "r²SCAN", "program": "dft", "known_error": "In our tests on 21 metals, its reflectance near 633 nm missed the measured one by 4 percentage points in the median, but by 19 to 28 in copper, TiN and AuAl₂, and in an earlier test by 38 in VN."}, "notes": ["The spectrum is that of independent particles, without local fields or spin–orbit coupling. The free electrons' damping isn't calculated, but taken as 0.1 eV. The transitions between bands are smeared by 0.1 eV, and their lifetimes, which would smooth peaks and dips, are left out.", "A reflectance is a flat surface's at normal incidence, and the colour is that of its mirror reflection in daylight. They and ε are means over polarisations. The film is free-standing and has that mean ε, and the sunlight is AM1.5G. The sphere is far smaller than the wavelength, and a value for a range is a mean over photon energy.", "The lowest plasmon is taken as the first energy at which ε₁ rises through zero with an ε₂ under 2, or under 5 if that zero is sharp. The strongest peak of energy loss can lie far higher. Over 8 eV ε₁ often grazes zero, so the plasmon can be many eV wide, and another zero could have counted. Its energy hasn't been tested against measurement."], "structure": {"cell": {"a": 3.997, "c": 10.215}, "sites": [["Y", "2g", 0, 0.5, 0.2607], ["Ni", "1a", 0, 0, 0], ["Ni", "2g", 0, 0.5, 0.6239], ["Al", "1b", 0.5, 0.5, 0], ["Ge", "1c", 0.5, 0.5, 0.5], ["Ge", "1d", 0, 0, 0.5], ["Ge", "2g", 0, 0.5, 0.8512]], "relaxed_in": "r²SCAN", "starting_structure": "a calculated one from the Alexandria database"}, "values": {"unscreened_plasma_energy_of_free_electrons_eV": 4.39, "least_unscreened_plasma_energy_over_polarisations_eV": 2.86, "polarisation_of_plasmon_and_onset": "across c", "lowest_plasmon_eV": 16.56, "interband_onset_eV": null, "reflectance_percent": {"450 nm": 45, "550 nm": 48, "633 nm": 48, "650 nm": 48}, "permittivity_at_633_nm": {"ε1": 3.7, "ε2": 18}, "interband_ε2": {"0.5 eV": 56, "0.75 eV": 28, "1 eV": 21, "1.25 eV": 14, "1.5 eV": 16, "2 eV": 17, "3 eV": 14, "5 eV": 13}, "colour_CIELAB": {"L*": 75, "a*": 0, "b*": 3, "C*": 3}, "sunlight_absorbed_by_an_opaque_piece_percent": 46, "daylight_through_a_10_nm_film_percent": 27, "width_of_hyperbolic_range_eV": 0.0, "absorption_of_a_small_sphere_in_water_um2_per_um3": {"400 to 700 nm": 15, "700 to 1350 nm": 7.5}, "mean_interband_ε2_from_800_to_2500_nm": 24}, "ground_state": {"method": "r²SCAN", "program": "dft", "energy_above_hull_meV_per_atom": 37, "magnetic_order": "none"}, "notes_on_the_results": {"notes": ["The free electrons' plasma energy is 4.39 eV (5.0 across c and 2.9 along c). The plasmon is given for light polarised across c, where the crystal conducts best. That polarisation's ε₁ first rises through zero at 1.48 eV, but with an ε₂ of 15 that is too damped to count as a plasmon. The lowest zero that is sharp, or has little loss, is the plasmon at 16.56 eV.", "For light polarised across c, the ε₂ of the transitions between bands is already over 1 at 0.3 eV, the lowest energy that is looked at, so no onset is given. A clear window, in which it stays under 1 just above the plasmon, is looked for only where the plasmon lies under 5 eV.", "At 633 nm, depending on the polarisation, it reflects 47% across c and 51% along c, a contrast of 3 points by the unrounded values.", "The absorption of a small sphere of it in water has no strong, clear peak between 0.5 and 5 eV, but rises to 39 μm² per μm³ by 5 eV. The sphere's plasmon needs ε₁ near −3.5 and a small ε₂.", "From 1.22 eV to 1.48 eV, ε₁ is negative for one polarisation and positive for another, and that is the widest of several such stretches. But to count as hyperbolic it has to be larger in size than ε₂ in both, and no such range is 0.05 eV wide. Within that stretch it comes nearest at 1.29 eV, where ε is −3.9 + 15i across c and 3.8 + 16i along c."]}, "run_times": {"this_property": ["r²SCAN single point with independent-particle optics (10 atoms, 384 k-points, 192-point k-mesh for the optics, 144 bands, k·p interpolation between the k-points): 77 s on 4 vCPUs (AMD EPYC)."]}}